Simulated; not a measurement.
{"formula": "Ti4Sb3", "space_group": "I-43d", "property": "Mössbauer parameters", "of": {"nucleus": "121Sb"}, "method": {"name": "r²SCAN", "program": "dft", "known_error": "In our tests its isomer shifts missed 16 measured ones by 0.5 mm/s on average, and its quadrupole couplings missed 83 measured ones of various elements, three of them Sb's, by 10% in the median."}, "notes": ["The parameters are for atoms at rest. Velocities are for the γ ray of 37.13 keV. The coupling is eQVzz, for the ground level's tabulated quadrupole moment Q of −543 mb (Stone, IAEA, INDC(NDS)-0833, 2021).", "The isomer shift is against InSb, from the density at the nucleus by a straight line that is fitted to the measured shifts of 16 sites. In our tests that line put InSb itself at +0.47 mm/s, and not at zero. How well it ranks similar crystals hasn't been tested.", "Spin–orbit coupling is left out, which can move the gradients at and beside Sb. In our tests it moved some heavy elements' by next to nothing, and Bi's in Bi₂Se₃ by over half."], "structure": {"cell": {"a": 8.19}, "sites": [["Ti", "16c", 0.082, 0.082, 0.082], ["Sb", "12a", 0.375, 0, 0.25]], "relaxed_in": "r²SCAN", "starting_structure": "a calculated one, made by putting other elements into a structure from the Materials Project or the Crystallography Open Database and relaxing it with the learned potential PET-OMat"}, "values": {"sites": {"Sb": {"isomer_shift_mm_per_s": 1.82, "quadrupole_coupling_mm_per_s": -0.85, "Vzz_1e21_V_per_m2": 1.95, "asymmetry": 0, "Vzz_axis": "along ⟨100⟩"}}}, "ground_state": {"method": "r²SCAN", "program": "dft", "energy_above_hull_meV_per_atom": 30, "magnetic_order": "none"}, "notes_on_the_results": {"notes": ["By Löwdin's projections, Sb's valence shell holds 1.56 s and 3.87 p electrons, of which the p orbital along the axis of Vzz holds 1.27 electrons, and the two across it 1.30 each on average. These counts move charge from anions to cations, so they compare only between sites with like neighbours, and to about 0.03 electron. In our tests an imbalance of under 0.2 electron followed the gradient poorly. In a few test crystals an s electron was worth about −19 mm/s of shift, and a p electron +1."]}, "run_times": {"this_property": ["r²SCAN single point with electric field gradients, 2 runs (14 atoms): 19 s (7×7×7 k-mesh) and 33 s (9×9×9 k-mesh) on 4 vCPUs (AMD EPYC).", "r²SCAN single point (14 atoms, 7×7×7 k-mesh): 35 s on 4 vCPUs (AMD EPYC).", "Together these used 5.8 vCPU-minutes."]}}